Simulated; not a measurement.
{"formula": "Y2HfN3", "space_group": "I4/mmm", "property": "Bader charges", "method": {"name": "r²SCAN, with Bader's analysis of the density", "program": "our DFT code", "known_error": "In our tests on over 100 crystals, our DFT code's and VASP's mean charges of an element differed by 0.01 e in the median, and by about 0.3 e at most, in perchlorates, where our DFT code's match a calculation with all the electrons."}, "notes": ["A Bader charge is not an oxidation state: in a salt it's usually smaller, and in an alloy it also counts how the atoms share the space.", "Our own script averages the atoms' charges, and gives any maximum of the density on a bond between two like atoms of a non-metal or metalloid to those atoms.", "Electrons between the atoms, as in an electride, count as an atom's unless the density has a maximum there.", "The values leave out spin–orbit coupling."], "caution": "The crystal's structure or ground state is in some doubt; see the notes after the results.", "values": {"mean_charges_e": {"Y": 1.88, "Hf": 2.17, "N": -1.97}, "mean_basin_volumes_Å3": {"Y": 12.6, "Hf": 11.9, "N": 14.6}}, "structure": {"cell": {"a": 3.371, "c": 14.232}, "sites": [["Y", "4e", 0, 0, 0.3352], ["Hf", "2a", 0, 0, 0], ["N", "2b", 0, 0, 0.5], ["N", "4e", 0, 0, 0.1572]], "relaxed_in": "r²SCAN", "starting_structure": "a calculated one from the Alexandria database"}, "ground_state": {"method": "r²SCAN", "program": "our DFT code", "energy_above_hull_meV_per_atom": 54, "magnetic_order": "none"}, "notes_on_the_results": {"notes": ["The remaining notes are on the crystal's structure and ground state.", "Another structure of this formula, one from OQMD in space group P-3m1, lies 45 meV per atom below the crystal."]}, "run_times": {"this_property": ["Our DFT code, r²SCAN single point with Bader charges (6 atoms, 1,125 k-points): 13 s on 4 vCPUs (AMD EPYC)."]}}